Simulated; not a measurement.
{"formula": "RuP4", "space_group": "P2_1/c", "property": "vacancy", "of": {"defect": "P vacancy", "site": ["P", "4e", 0.2151, 0.1911, 0.7485], "charge": 0}, "method": {"name": "r²SCAN supercell, relaxed in a fixed cell", "program": "dft", "known_error": "In 25 pure metals the vacancy's energy was 0.3 eV from the measured one on average and up to 1.1 eV off, and five vacancies other than O's in compounds with a gap were 0.2 to 1.1 eV too low; no alloy or metallic compound was checked, and of magnetic compounds only two oxides, whose O vacancies were 0.3 and 0.9 eV too high."}, "notes": ["It is in a supercell of 80 atoms that repeats every 10.8 Å.", "In the compound the chemical potential of P is at most its element's, and wherever it is lower, the vacancy costs less by as much.", "Only the neutral defect was calculated, though in a crystal with a gap a charged one may cost less.", "An element's sites are numbered in the order in which the structure lists them."], "caution": "The crystal's structure or ground state is in some doubt; see the notes after the results.", "structure": {"cell": {"a": 4.703, "b": 4.691, "c": 7.122, "beta": 99.49}, "sites": [["Ru", "2a", 0, 0, 0], ["P", "4e", 0.2151, 0.1911, 0.7485], ["P", "4e", 0.3797, 0.6493, 0.0888]], "relaxed_in": "r²SCAN", "starting_structure": "a calculated one from the Materials Project"}, "values": {"formation_energy_with_its_atom_put_in_its_element_eV": 3.05, "the_same_with_no_atom_moved_eV": 3.46, "element_as": "black P (space group Cmce; measured enthalpies usually start from red P or else from white P, which lies higher)", "change_of_net_moment_muB": 1.0}, "ground_state": {"method": "r²SCAN", "program": "dft", "energy_above_hull_meV_per_atom": 17, "magnetic_order": "none"}, "notes_on_the_results": {"notes": ["Of the sites that DFT relaxed, the cheapest is P1.", "Relaxing moves the nearest atoms: 2 P by 0.19 Å inwards on average; 2 Ru by 0.07 Å outwards.", "The crystal's gap in r²SCAN is 0.96 eV, and the vacancy leaves 1.0 empty states in it, about 0.4 eV above the valence band.", "A learned potential (PET-OMat) gave DFT its first guesses, and found no other low minimum by pushing the atoms around this vacancy. Also relaxed: P2, 0.41 eV higher (its largest move is P's 0.26 Å).", "The remaining notes are on the crystal's structure and ground state.", "The crystal lies 17 meV per atom above another structure of this formula, a measured one (COD 1534314) in space group P-1.", "At its size, the gap in r²SCAN is typically 20 to 40% too narrow, by our tests, and can be under half the real one."]}, "run_times": {"this_property": ["The learned potential PET-OMat, relaxations of a supercell with a vacancy (79 atoms, 2 defect positions): 58 s on 16 vCPUs (AMD EPYC).", "r²SCAN relaxation in a fixed cell, 7 runs (12 k-points): from 48 s (80 atoms, 5 steps) to 2.8 min (79 atoms, spin-polarised, 5 steps) on 16 vCPUs (Intel Xeon), summing to 14 min.", "r²SCAN single point, 9 runs (79 atoms, spin-polarised): from 49 s (12 k-points) to 3.6 min (36 k-points) on 16 vCPUs, summing to 16 min.", "r²SCAN single point, 2 runs (10 atoms): 6 s (96 k-points) and 13 s (288 k-points) on 4 vCPUs (Intel Xeon).", "Together these used 8.1 vCPU-hours.", "Its runs, timed or not, include those on the perfect crystal, but not any shared ones behind its element's energy."]}}